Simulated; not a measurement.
{"formula": "LiSrAlF6", "space_group": "P-31c", "property": "relaxed structure and ground state", "method": {"name": "LDA", "program": "dft", "in_general": "The crystal is relaxed with density functional theory in a plane-wave PAW code, using LDA, the local density approximation, with spin. DFT starts from a learned potential's guess (PET-MAD or PET-OMat) where that lies near the starting structure, and from the starting structure too where the guess goes far. A few collinear magnetic orders are tried wherever a moment survives, and the relaxation keeps the starting symmetry unless such an order lowers it. All this is at 0 K, for perfectly ordered crystals, without zero-point energy, spin–orbit coupling, a Hubbard U or long-range dispersion forces.", "caveats": ["Its PAW files were made for PBE, and in tests two programs' LDA formation energies typically differed by 0.01 eV per atom, and by 0.02 in oxides."]}, "values": {"volume_Å3_per_atom": 12.01, "density_g_per_cm3": 3.62, "formation_energy_eV_per_atom": -3.827, "band_gap_eV": 7.52, "least_direct_gap_eV": 7.56, "magnetic_order": "none"}, "structure": {"cell": {"a": 4.968, "c": 10.109}, "sites": [["Li", "2c", "1/3", "2/3", 0.25], ["Sr", "2b", 0, 0, 0], ["Al", "2d", "2/3", "1/3", 0.25], ["F", "12i", 0.0252, 0.3842, 0.6481]], "relaxed_in": "LDA", "starting_structure": "a calculated one from the Materials Project", "before_relaxation": {"space_group": "P-31c", "cell": {"a": 5.04, "c": 10.247}, "sites": [["Li", "2c", "1/3", "2/3", 0.25], ["Sr", "2b", 0, 0, 0], ["Al", "2d", "2/3", "1/3", 0.25], ["F", "12i", 0.0279, 0.3861, 0.649]]}}, "notes_on_the_results": {"notes": ["Relaxed LiSrAlF₆: space group P-31c, 18 atoms in the primitive cell, 12.01 Å³ per atom, 3.62 g/cm³", "Neighbours: Li has 6 F at 1.96 Å [LiF₆ octahedron, angles 76 to 95°]. Sr has 6 F at 2.38 Å [SrF₆ octahedron, angles 85 to 95°]. Al has 6 F at 1.80 Å [AlF₆ octahedron, angles 85 to 95°]. F has 1 Al at 1.80 Å, 1 Li at 1.96 Å and 1 Sr at 2.38 Å. The shortest Li–Al distance is 2.87 Å, Li–Sr 3.82 Å and Sr–Al 3.82 Å.", "Formation energy: −3.827 eV per atom, from bcc Li (space group Im-3m), fcc Sr (space group Fm-3m), fcc Al (space group Fm-3m) and F₂ molecules.", "Magnetism: no moments survive from a start with parallel spins.", "Band gap (LDA): 7.52 eV, indirect, from a point near k = (0.2, 0.2, 0.36) to Γ. The least direct gap is 7.56 eV, at Γ. Here k is in the reciprocal axes of the conventional cell."]}, "run_times": {"this_calculation": ["LDA single point, 2 runs (18 atoms): 20 s (256 k-points) and 22 s (48 k-points, spin-polarised) on 4 vCPUs (Intel Xeon).", "LDA relaxation (18 atoms, 48 k-points, 5 steps): 24 s on 4 vCPUs (Intel Xeon).", "LDA single point with band energies, 3 runs (18 atoms, 48 k-points): from 10 s (bands at 12 k-points) to 36 s (bands at 55 k-points) on 4 vCPUs (Intel Xeon), summing to 63 s.", "Together these used 8.6 vCPU-minutes."]}}